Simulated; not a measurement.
{"pair": "Si–I", "atomic_numbers": [14, 53], "series": ["Short-range repulsion between Si and another atom", "Short-range repulsion between I and another atom"], "about": "The energy of two neutral atoms as they're pushed together, over that of the separate atoms in the same method. It sets how an ion scatters and slows in plasma etching, sputtering and implantation. Each value is that of the lowest electronic state found with the nuclei at rest. A real collision can be too fast to stay in that state, and can eject electrons, and in a solid the neighbours change the last few eV.", "method": "All-electron calculations in PySCF, spin-unrestricted, with scalar relativity (spin-free X2C), Gaussian nuclei, density fitting and no spin–orbit coupling. The basis is Dyall's uncontracted all-electron triple-zeta one, to which we added even-tempered diffuse functions, and d and f functions in its gaps. It has no counterpoise correction. Of the functionals, r²SCAN is the main one, and only ωB97M-V has a term for dispersion.", "search": "At each distance r²SCAN searched the spins and the numbers of filled σ, π, δ and φ orbitals, in the like double-zeta basis, with real orbitals and the symmetry C2v. It moved one electron at a time, tried the neighbouring distances' configurations and orbitals, and tried opposite spins on the two atoms. The other methods ranked up to twelve of its configurations within 2 eV of its lowest, in that basis. Its own lowest few and each of theirs were then run in the triple-zeta basis, where each method gives its lowest. They all start from r²SCAN's orbitals, so they can miss a state that it puts higher or lacks, as where Hartree–Fock would part the two spins further, or slide into another of the same symmetry. No solution's stability was tested, so one may be a saddle point, and too high. For each free atom, up to eight within 2 eV were run in every method. A d-block atom was also run from every high-spin filling of its s and d orbitals, and of their hybrids. Under about 100 eV, Hartree–Fock then made a like search of its own for the pair, and gives the lower of its two results. MP2 and CCSD(T) weren't run on that search's states.", "correlated_methods": "CCSD(T) is unrestricted MP2 in the triple-zeta basis, plus the difference between CCSD(T) and MP2 in the double-zeta one, without its highest empty orbitals. For the pair it's the lowest over the configurations that are lowest in r²SCAN, ωB97M-V or MP2. A run with an amplitude over 0.6 has broken down, and isn't counted, for the pair or for an atom. CCSD(T) also needs the same Hartree–Fock determinant in both bases. So under 100 eV it isn't given where a jump in the difference between their MP2 correlation energies suggests otherwise, as at about 0.2% of points. MP2 and CCSD(T) correlate the outer 21 of the 67 electrons, and are given only at distances where a gap still lies between those and the rest. In MP2 tests of four heavy pairs that freeze shallow shells, that raised the repulsion by up to 4% at 20 to 110 eV, and by up to 16% at a few eV.", "formulas": "ZBL, Kr–C and Molière aren't calculations of this pair. They're the general screened Coulomb formulas that simulators of sputtering and implantation use, with the last two on Firsov's screening length, as in SDTrimSP's manual (Mutzke et al., report IPP 2019-02).", "numerical_checks": "A sample of 89 pairs was searched again, about twice as widely. Atoms with open d shells are the hardest to search, and there is one such atom in 39 of those pairs, and two in 14. Of the sample's 1845 distances, the second search was over 0.05 eV lower at 5 (at worst by 0.08 eV, for Mg–La at 2.2 Å, or 4% of its energy of 2.11 eV), and the first at 4 (at worst by 0.12 eV, for Br–Zr at 2 Å, or 7.1% of its energy of -1.67 eV). At 24 test geometries of 12 pairs, a much finer grid, exact integrals on the same density, and dropping fewer nearly dependent functions each moved r²SCAN's repulsion by at most 0.004 eV, and at most 0.7%.", "lab_check": "This sort of pair hasn't been checked against measurements, which we have only for pairs of noble gases. Pairs of noble gases missed our check against 26 curves of 14 pairs, which were fitted to the scattering of fast beams between 1954 and 1974, and mostly come from one review (Leonas, Sov. Phys. Usp. 15, 266 (1973)). At the middles of those curves, from 0.4 to 78 eV, r²SCAN's closest approach is off by a mean 5.4% (the mark was 5%, the signed mean is +3.7% and the worst 13%), CCSD(T)'s by 5.4% and the ZBL formula's by 9.7%. In its changes between pairs, of a mean 0.61 Å, r²SCAN is off by 21% (the mark was a third), with the right sign in 219 of the 222 over 0.1 Å.", "free_atoms_in_r²SCAN": {"Si": {"spin": 2, "highest_filled_level_eV": -4.9}, "I": {"spin": 1, "highest_filled_level_eV": -7.0}}, "energies_eV": [{"distance_Å": 0.25, "r²SCAN": 7872.4, "LDA": 7852.4, "PBE0": 7869.1, "ωB97M-V": 7873.5, "Hartree–Fock": 7887.1, "ZBL": 7958.2, "Kr–C": 7767.7, "Molière": 7755.6}, {"distance_Å": 0.3, "r²SCAN": 5254.5, "LDA": 5236.7, "PBE0": 5251.9, "ωB97M-V": 5255.9, "Hartree–Fock": 5269.8, "ZBL": 5177.0, "Kr–C": 5083.2, "Molière": 5249.8}, {"distance_Å": 0.35, "r²SCAN": 3627.8, "LDA": 3612.2, "PBE0": 3625.5, "ωB97M-V": 3629.0, "Hartree–Fock": 3641.8, "ZBL": 3514.1, "Kr–C": 3463.6, "Molière": 3719.4}, {"distance_Å": 0.4, "r²SCAN": 2555.8, "LDA": 2542.0, "PBE0": 2553.9, "ωB97M-V": 2556.9, "Hartree–Fock": 2568.8, "ZBL": 2465.9, "Kr–C": 2433.8, "Molière": 2721.2}, {"distance_Å": 0.45, "r²SCAN": 1851.9, "LDA": 1840.5, "PBE0": 1850.6, "ωB97M-V": 1853.2, "Hartree–Fock": 1864.3, "MP2": 1859.2, "CCSD(T)": 1859.8, "ZBL": 1777.2, "Kr–C": 1753.0, "Molière": 2037.8}, {"distance_Å": 0.5, "r²SCAN": 1381.1, "LDA": 1370.8, "PBE0": 1380.2, "ωB97M-V": 1382.4, "Hartree–Fock": 1392.3, "MP2": 1388.1, "CCSD(T)": 1388.7, "ZBL": 1309.3, "Kr–C": 1288.7, "Molière": 1552.5}, {"distance_Å": 0.6, "r²SCAN": 825.1, "LDA": 816.8, "PBE0": 824.0, "ωB97M-V": 825.5, "Hartree–Fock": 833.6, "MP2": 830.1, "CCSD(T)": 830.5, "ZBL": 748.2, "Kr–C": 731.8, "Molière": 934.4}, {"distance_Å": 0.7, "r²SCAN": 503.1, "LDA": 496.6, "PBE0": 502.3, "ωB97M-V": 503.4, "Hartree–Fock": 510.0, "MP2": 506.7, "CCSD(T)": 507.2, "ZBL": 450.5, "Kr–C": 437.5, "Molière": 581.4}, {"distance_Å": 0.8, "r²SCAN": 310.8, "LDA": 306.0, "PBE0": 310.3, "ωB97M-V": 311.1, "Hartree–Fock": 315.8, "MP2": 312.8, "CCSD(T)": 313.3, "ZBL": 281.9, "Kr–C": 272.0, "Molière": 370.0}, {"distance_Å": 0.9, "r²SCAN": 199.4, "LDA": 195.7, "PBE0": 199.1, "ωB97M-V": 199.7, "Hartree–Fock": 203.3, "MP2": 200.5, "CCSD(T)": 200.9, "ZBL": 181.8, "Kr–C": 174.2, "Molière": 239.4}, {"distance_Å": 1.0, "r²SCAN": 133.0, "LDA": 130.1, "PBE0": 132.9, "ωB97M-V": 133.3, "Hartree–Fock": 136.4, "MP2": 133.7, "CCSD(T)": 134.1, "ZBL": 120.1, "Kr–C": 114.0, "Molière": 156.9}, {"distance_Å": 1.1, "r²SCAN": 91.24, "LDA": 88.75, "PBE0": 91.11, "ωB97M-V": 91.48, "Hartree–Fock": 94.25, "MP2": 91.6, "CCSD(T)": 92.02, "ZBL": 81.04, "Kr–C": 75.99, "Molière": 103.9}, {"distance_Å": 1.2, "r²SCAN": 63.19, "LDA": 60.99, "PBE0": 63.06, "ωB97M-V": 63.34, "Hartree–Fock": 65.97, "MP2": 63.37, "CCSD(T)": 63.81, "ZBL": 55.67, "Kr–C": 51.32, "Molière": 69.33}, {"distance_Å": 1.3, "r²SCAN": 43.39, "LDA": 41.4, "PBE0": 43.24, "ωB97M-V": 43.46, "Hartree–Fock": 45.97, "MP2": 43.43, "CCSD(T)": 43.88, "ZBL": 38.88, "Kr–C": 35.02, "Molière": 46.6}, {"distance_Å": 1.4, "r²SCAN": 29.08, "LDA": 27.29, "PBE0": 28.93, "ωB97M-V": 29.1, "Hartree–Fock": 31.46, "MP2": 29.02, "CCSD(T)": 29.47, "ZBL": 27.56, "Kr–C": 24.11, "Molière": 31.51}, {"distance_Å": 1.5, "r²SCAN": 18.75, "LDA": 17.17, "PBE0": 18.62, "ωB97M-V": 18.75, "Hartree–Fock": 20.94, "MP2": 18.65, "CCSD(T)": 19.08, "ZBL": 19.81, "Kr–C": 16.71, "Molière": 21.42}, {"distance_Å": 1.6, "r²SCAN": 11.4, "LDA": 10.02, "PBE0": 11.29, "ωB97M-V": 11.4, "Hartree–Fock": 13.42, "MP2": 11.28, "CCSD(T)": 11.68, "ZBL": 14.42, "Kr–C": 11.64, "Molière": 14.62}, {"distance_Å": 1.8, "r²SCAN": 2.698, "LDA": 1.631, "PBE0": 2.655, "ωB97M-V": 2.747, "Hartree–Fock": 4.469, "MP2": 2.622, "CCSD(T)": 2.959, "ZBL": 7.907, "Kr–C": 5.733, "Molière": 6.893}, {"distance_Å": 2.0, "r²SCAN": -1.277, "LDA": -2.15, "PBE0": -1.282, "ωB97M-V": -1.189, "Hartree–Fock": 0.319, "MP2": -1.293, "CCSD(T)": -1.017, "ZBL": 4.508, "Kr–C": 2.862, "Molière": 3.29}, {"distance_Å": 2.2, "r²SCAN": -2.889, "LDA": -3.65, "PBE0": -2.873, "ωB97M-V": -2.772, "Hartree–Fock": -1.413, "MP2": -2.847, "CCSD(T)": -2.623, "ZBL": 2.654, "Kr–C": 1.445, "Molière": 1.586}], "closest_approach": {"about": "The turning point of a head-on collision with that energy in the centre-of-mass frame, by interpolating each method's energies.", "values": [{"energy_eV": 1, "distance_Å": {"r²SCAN": 1.866, "LDA": 1.824, "PBE0": 1.865, "ωB97M-V": 1.869, "Hartree–Fock": 1.953, "MP2": 1.864, "CCSD(T)": 1.878, "ZBL": 2.594, "Kr–C": 2.309, "Molière": 2.328}, "formulas'_errors_in_%_of_r²SCAN's_distance": {"ZBL": 39.0, "Kr–C": 23.7, "Molière": 24.7}, "of_the_methods_but_Hartree–Fock": {"spread_in_%_of_r²SCAN's_distance": 2.9, "against_ZBL": "all stop the atoms closer together"}}, {"energy_eV": 3, "distance_Å": {"r²SCAN": 1.79, "LDA": 1.754, "PBE0": 1.788, "ωB97M-V": 1.791, "Hartree–Fock": 1.854, "MP2": 1.787, "CCSD(T)": 1.799, "ZBL": 2.153, "Kr–C": 1.986, "Molière": 2.025}, "formulas'_errors_in_%_of_r²SCAN's_distance": {"ZBL": 20.3, "Kr–C": 11.0, "Molière": 13.2}, "of_the_methods_but_Hartree–Fock": {"spread_in_%_of_r²SCAN's_distance": 2.5, "against_ZBL": "all stop the atoms closer together"}}, {"energy_eV": 10, "distance_Å": {"r²SCAN": 1.624, "LDA": 1.6, "PBE0": 1.622, "ωB97M-V": 1.624, "Hartree–Fock": 1.66, "MP2": 1.622, "CCSD(T)": 1.629, "ZBL": 1.72, "Kr–C": 1.643, "Molière": 1.701}, "formulas'_errors_in_%_of_r²SCAN's_distance": {"ZBL": 5.9, "Kr–C": 1.2, "Molière": 4.7}, "of_the_methods_but_Hartree–Fock": {"spread_in_%_of_r²SCAN's_distance": 1.7, "against_ZBL": "all stop the atoms closer together"}}, {"energy_eV": 30, "distance_Å": {"r²SCAN": 1.393, "LDA": 1.378, "PBE0": 1.391, "ωB97M-V": 1.393, "Hartree–Fock": 1.412, "MP2": 1.392, "CCSD(T)": 1.396, "ZBL": 1.375, "Kr–C": 1.341, "Molière": 1.413}, "formulas'_errors_in_%_of_r²SCAN's_distance": {"ZBL": -1.3, "Kr–C": -3.7, "Molière": 1.4}, "of_the_methods_but_Hartree–Fock": {"spread_in_%_of_r²SCAN's_distance": 1.3, "against_ZBL": "all stop the atoms farther apart"}}, {"energy_eV": 100, "distance_Å": {"r²SCAN": 1.075, "LDA": 1.068, "PBE0": 1.075, "ωB97M-V": 1.076, "Hartree–Fock": 1.084, "MP2": 1.076, "CCSD(T)": 1.078, "ZBL": 1.046, "Kr–C": 1.032, "Molière": 1.109}, "formulas'_errors_in_%_of_r²SCAN's_distance": {"ZBL": -2.7, "Kr–C": -4.0, "Molière": 3.2}, "of_the_methods_but_Hartree–Fock": {"spread_in_%_of_r²SCAN's_distance": 0.8, "against_ZBL": "all stop the atoms farther apart"}}, {"energy_eV": 300, "distance_Å": {"r²SCAN": 0.808, "LDA": 0.804, "PBE0": 0.807, "ωB97M-V": 0.808, "Hartree–Fock": 0.811, "MP2": 0.809, "CCSD(T)": 0.809, "ZBL": 0.786, "Kr–C": 0.779, "Molière": 0.848}, "formulas'_errors_in_%_of_r²SCAN's_distance": {"ZBL": -2.6, "Kr–C": -3.6, "Molière": 5.0}, "of_the_methods_but_Hartree–Fock": {"spread_in_%_of_r²SCAN's_distance": 0.6, "against_ZBL": "all stop the atoms farther apart"}}, {"energy_eV": 1000, "distance_Å": {"r²SCAN": 0.562, "LDA": 0.56, "PBE0": 0.561, "ωB97M-V": 0.562, "Hartree–Fock": 0.563, "MP2": 0.563, "CCSD(T)": 0.563, "ZBL": 0.547, "Kr–C": 0.544, "Molière": 0.586}, "formulas'_errors_in_%_of_r²SCAN's_distance": {"ZBL": -2.6, "Kr–C": -3.2, "Molière": 4.4}, "of_the_methods_but_Hartree–Fock": {"spread_in_%_of_r²SCAN's_distance": 0.5, "against_ZBL": "all stop the atoms farther apart"}}, {"energy_eV": 3000, "distance_Å": {"r²SCAN": 0.3767, "LDA": 0.376, "PBE0": 0.3766, "ωB97M-V": 0.3767, "Hartree–Fock": 0.3773, "ZBL": 0.3718, "Kr–C": 0.3699, "Molière": 0.3839}, "formulas'_errors_in_%_of_r²SCAN's_distance": {"ZBL": -1.3, "Kr–C": -1.8, "Molière": 1.9}, "of_the_methods_but_Hartree–Fock": {"spread_in_%_of_r²SCAN's_distance": 0.2, "against_ZBL": "all stop the atoms farther apart"}}]}, "momentum_transfer_cross_section": {"about": "The classical scattering integral of 1 − cos θ over the impact area, at that energy in the centre-of-mass frame, by our own quadrature. A calculated curve counts only where it's positive, so the pair's attraction is left out. The nuclear stopping is the energy that the moving atom loses to one at rest, integrated over the impact area, and so is that area times half its loss in a head-on collision. It's for the elements' mean masses, and leaves out electronic stopping.", "values": [{"energy_eV": 100, "area_Å²": {"r²SCAN": 4.38, "LDA": 4.32, "PBE0": 4.38, "ωB97M-V": 4.39, "Hartree–Fock": 4.46, "MP2": 4.39, "CCSD(T)": 4.4, "ZBL": 4.07, "Kr–C": 3.95, "Molière": 4.5}, "formulas'_errors_in_%_of_r²SCAN's_area": {"ZBL": -7.3, "Kr–C": -10.0, "Molière": 2.5}, "nuclear_stopping": {"Si on I": {"energy_in_the_laboratory_eV": 122, "eV_Å²": {"r²SCAN": 159.0, "ZBL": 147.0}}, "I on Si": {"energy_in_the_laboratory_eV": 552, "eV_Å²": {"r²SCAN": 718.0, "ZBL": 666.0}}}}, {"energy_eV": 300, "area_Å²": {"r²SCAN": 2.52, "LDA": 2.5, "PBE0": 2.52, "ωB97M-V": 2.52, "Hartree–Fock": 2.55, "MP2": 2.53, "CCSD(T)": 2.53, "ZBL": 2.37, "Kr–C": 2.32, "Molière": 2.73}, "formulas'_errors_in_%_of_r²SCAN's_area": {"ZBL": -6.0, "Kr–C": -7.8, "Molière": 8.4}, "nuclear_stopping": {"Si on I": {"energy_in_the_laboratory_eV": 366, "eV_Å²": {"r²SCAN": 274.0, "ZBL": 258.0}}, "I on Si": {"energy_in_the_laboratory_eV": 1656, "eV_Å²": {"r²SCAN": 1240.0, "ZBL": 1160.0}}}}, {"energy_eV": 1000, "area_Å²": {"r²SCAN": 1.28, "LDA": 1.27, "PBE0": 1.28, "ωB97M-V": 1.28, "Hartree–Fock": 1.29, "MP2": 1.28, "CCSD(T)": 1.28, "ZBL": 1.2, "Kr–C": 1.18, "Molière": 1.4}, "formulas'_errors_in_%_of_r²SCAN's_area": {"ZBL": -6.3, "Kr–C": -7.6, "Molière": 9.2}, "nuclear_stopping": {"Si on I": {"energy_in_the_laboratory_eV": 1221, "eV_Å²": {"r²SCAN": 463.0, "ZBL": 434.0}}, "I on Si": {"energy_in_the_laboratory_eV": 5519, "eV_Å²": {"r²SCAN": 2090.0, "ZBL": 1960.0}}}}, {"energy_eV": 3000, "area_Å²": {"r²SCAN": 0.603, "LDA": 0.6, "PBE0": 0.603, "ωB97M-V": 0.603, "Hartree–Fock": 0.606, "ZBL": 0.582, "Kr–C": 0.576, "Molière": 0.648}, "formulas'_errors_in_%_of_r²SCAN's_area": {"ZBL": -3.5, "Kr–C": -4.5, "Molière": 7.5}, "nuclear_stopping": {"Si on I": {"energy_in_the_laboratory_eV": 3664, "eV_Å²": {"r²SCAN": 655.0, "ZBL": 632.0}}, "I on Si": {"energy_in_the_laboratory_eV": 16556, "eV_Å²": {"r²SCAN": 2960.0, "ZBL": 2860.0}}}}]}, "electronic_states": {"about": "In r²SCAN. The screening is the energy as a share of the bare nuclei's repulsion. The spin is the excess of electrons with one spin over those with the other, or 2S. Where S² is well over S(S + 1), the determinant mixes several spin states, and its spin needn't be the true ground state's. Other methods' spins are given where their lowest configuration's differs. A dipole is positive if the second atom's end is. The next configuration's energy is over the lowest's, and is given only where one that was run lies within 1 eV. It has to differ in its numbers of σ, π, δ or φ electrons, or of doubly filled orbitals.", "values": [{"distance_Å": 0.25, "screening": 0.184, "electrons": "27 σ, 28 π, 12 δ", "spin": 1, "S²": 0.75, "highest_filled_level_eV": -2.09, "dipole_D": 4.4, "next_configuration_eV": 0.71, "starts_tried": 7}, {"distance_Å": 0.3, "screening": 0.148, "electrons": "27 σ, 28 π, 12 δ", "spin": 1, "S²": 0.75, "highest_filled_level_eV": -2.17, "dipole_D": 4.14, "next_configuration_eV": 0.64, "starts_tried": 8}, {"distance_Å": 0.35, "screening": 0.119, "electrons": "27 σ, 28 π, 12 δ", "spin": 1, "S²": 0.75, "highest_filled_level_eV": -2.16, "dipole_D": 3.11, "next_configuration_eV": 0.16, "starts_tried": 11}, {"distance_Å": 0.4, "screening": 0.0957, "electrons": "26 σ, 29 π, 12 δ", "spin": 1, "S²": 0.85, "highest_filled_level_eV": -1.81, "dipole_D": -2.85, "next_configuration_eV": 0.0, "starts_tried": 22}, {"distance_Å": 0.45, "screening": 0.078, "electrons": "28 σ, 29 π, 10 δ", "spin": 3, "S²": 3.76, "highest_filled_level_eV": -2.2, "dipole_D": -1.87, "starts_tried": 26}, {"distance_Å": 0.5, "screening": 0.0646, "electrons": "28 σ, 29 π, 10 δ", "spin": 3, "S²": 3.76, "highest_filled_level_eV": -1.91, "dipole_D": -1.09, "next_configuration_eV": 0.36, "starts_tried": 21}, {"distance_Å": 0.6, "screening": 0.0463, "electrons": "30 σ, 28 π, 9 δ", "spin": 1, "S²": 0.75, "highest_filled_level_eV": -1.86, "dipole_D": 2.34, "next_configuration_eV": 0.01, "starts_tried": 17}, {"distance_Å": 0.7, "screening": 0.033, "electrons": "30 σ, 29 π, 8 δ", "spin": 1, "S²": 0.77, "highest_filled_level_eV": -2.95, "dipole_D": 2.59, "starts_tried": 16}, {"distance_Å": 0.8, "screening": 0.0233, "electrons": "30 σ, 29 π, 8 δ", "spin": 1, "S²": 0.79, "highest_filled_level_eV": -2.97, "dipole_D": 3.62, "next_configuration_eV": 0.56, "starts_tried": 14}, {"distance_Å": 0.9, "screening": 0.0168, "electrons": "30 σ, 29 π, 8 δ", "spin": 1, "S²": 0.8, "highest_filled_level_eV": -2.87, "dipole_D": 3.79, "next_configuration_eV": 0.42, "starts_tried": 14}, {"distance_Å": 1.0, "screening": 0.0125, "electrons": "30 σ, 29 π, 8 δ", "spin": 1, "S²": 0.78, "highest_filled_level_eV": -2.77, "dipole_D": 3.58, "next_configuration_eV": 0.54, "starts_tried": 14}, {"distance_Å": 1.1, "screening": 0.00939, "electrons": "30 σ, 29 π, 8 δ", "spin": 1, "S²": 0.77, "highest_filled_level_eV": -2.74, "dipole_D": 3.27, "next_configuration_eV": 0.79, "starts_tried": 14}, {"distance_Å": 1.2, "screening": 0.0071, "electrons": "30 σ, 29 π, 8 δ", "spin": 1, "S²": 0.77, "highest_filled_level_eV": -2.75, "dipole_D": 3.0, "starts_tried": 12}, {"distance_Å": 1.3, "screening": 0.00528, "electrons": "30 σ, 29 π, 8 δ", "spin": 1, "S²": 0.76, "highest_filled_level_eV": -2.79, "dipole_D": 2.84, "starts_tried": 12}, {"distance_Å": 1.4, "screening": 0.00381, "electrons": "30 σ, 29 π, 8 δ", "spin": 1, "S²": 0.76, "highest_filled_level_eV": -2.86, "dipole_D": 2.76, "starts_tried": 12}, {"distance_Å": 1.5, "screening": 0.00263, "electrons": "30 σ, 29 π, 8 δ", "spin": 1, "S²": 0.76, "highest_filled_level_eV": -2.97, "dipole_D": 2.72, "starts_tried": 11}, {"distance_Å": 1.6, "screening": 0.00171, "electrons": "30 σ, 29 π, 8 δ", "spin": 1, "S²": 0.76, "highest_filled_level_eV": -3.1, "dipole_D": 2.65, "starts_tried": 9}, {"distance_Å": 1.8, "screening": 0.000455, "electrons": "30 σ, 29 π, 8 δ", "spin": 1, "S²": 0.76, "highest_filled_level_eV": -3.42, "dipole_D": 2.3, "starts_tried": 9}, {"distance_Å": 2.0, "screening": -0.000239, "electrons": "30 σ, 29 π, 8 δ", "spin": 1, "S²": 0.76, "highest_filled_level_eV": -3.76, "dipole_D": 1.64, "starts_tried": 9}, {"distance_Å": 2.2, "screening": -0.000595, "electrons": "30 σ, 29 π, 8 δ", "spin": 1, "S²": 0.76, "highest_filled_level_eV": -4.12, "dipole_D": 0.78, "starts_tried": 9}]}, "convergence_with_the_basis": [{"distance_Å": 0.4, "r²SCAN_eV": {"double_zeta": 2583.6, "triple_zeta": 2555.8, "quadruple_zeta": 2550.7}, "triple_over_quadruple_in_%": 0.2}, {"distance_Å": 0.8, "r²SCAN_eV": {"double_zeta": 314.0, "triple_zeta": 310.8, "quadruple_zeta": 310.4}, "triple_over_quadruple_in_%": 0.1}, {"distance_Å": 1.4, "r²SCAN_eV": {"double_zeta": 29.4, "triple_zeta": 29.08, "quadruple_zeta": 29.02}, "triple_over_quadruple_in_%": 0.2}, {"distance_Å": 1.8, "r²SCAN_eV": {"double_zeta": 2.821, "triple_zeta": 2.698, "quadruple_zeta": 2.683}, "triple_over_quadruple_in_%": 0.6}], "against_VASP": {"about": "How close VASP's PAW files can come. These are other runs than those above: r²SCAN without spin and with Fermi smearing of 0.3 eV, for the pair and its atoms, so that both codes treat spin and occupations alike. The values are free energies. VASP had its PBE-made files, a cubic box of 11 Å and the stated cutoff. Its error is against PySCF with all electrons, and includes those of its frozen cores, its overlapping spheres, its cutoff and its box, and that of PySCF's basis. The box's reached 3.5% in tests with Cs, at 3 eV. VASP's error is given as a percentage only where the all-electron repulsion is over 3 eV. A null is a run that didn't converge or finish, as VASP's may not where its spheres overlap far.", "values": [{"distance_Å": 0.9, "all_electrons_eV": 199.3, "VASP_eV": {"Si and I at 400 eV": 160.2, "Si_sv_GW and I_sv_GW at 900 eV": 242.1}, "error_in_%": {"Si and I at 400 eV": -19.6, "Si_sv_GW and I_sv_GW at 900 eV": 21.4}}, {"distance_Å": 1.0, "all_electrons_eV": 133.0, "VASP_eV": {"Si and I at 400 eV": 121.6, "Si_sv_GW and I_sv_GW at 900 eV": 152.8}, "error_in_%": {"Si and I at 400 eV": -8.6, "Si_sv_GW and I_sv_GW at 900 eV": 14.9}}, {"distance_Å": 1.1, "all_electrons_eV": 91.21, "VASP_eV": {"Si and I at 400 eV": 90.51, "Si_sv_GW and I_sv_GW at 900 eV": 99.41}, "error_in_%": {"Si and I at 400 eV": -0.8, "Si_sv_GW and I_sv_GW at 900 eV": 9.0}}, {"distance_Å": 1.2, "all_electrons_eV": 63.15, "VASP_eV": {"Si and I at 400 eV": 65.26, "Si_sv_GW and I_sv_GW at 900 eV": 65.88}, "error_in_%": {"Si and I at 400 eV": 3.3, "Si_sv_GW and I_sv_GW at 900 eV": 4.3}}, {"distance_Å": 1.3, "all_electrons_eV": 43.34, "VASP_eV": {"Si and I at 400 eV": 45.11, "Si_sv_GW and I_sv_GW at 900 eV": 44.04}, "error_in_%": {"Si and I at 400 eV": 4.1, "Si_sv_GW and I_sv_GW at 900 eV": 1.6}}, {"distance_Å": 1.4, "all_electrons_eV": 29.02, "VASP_eV": {"Si and I at 400 eV": 29.84, "Si_sv_GW and I_sv_GW at 900 eV": 29.19}, "error_in_%": {"Si and I at 400 eV": 2.8, "Si_sv_GW and I_sv_GW at 900 eV": 0.6}}, {"distance_Å": 1.5, "all_electrons_eV": 18.69, "VASP_eV": {"Si and I at 400 eV": 18.89, "Si_sv_GW and I_sv_GW at 900 eV": 18.74}, "error_in_%": {"Si and I at 400 eV": 1.1, "Si_sv_GW and I_sv_GW at 900 eV": 0.3}}, {"distance_Å": 1.6, "all_electrons_eV": 11.33, "VASP_eV": {"Si and I at 400 eV": 11.3, "Si_sv_GW and I_sv_GW at 900 eV": 11.35}, "error_in_%": {"Si and I at 400 eV": -0.3, "Si_sv_GW and I_sv_GW at 900 eV": 0.1}}, {"distance_Å": 1.8, "all_electrons_eV": 2.649, "VASP_eV": {"Si and I at 400 eV": 2.586, "Si_sv_GW and I_sv_GW at 900 eV": 2.646}}, {"distance_Å": 2.0, "all_electrons_eV": -1.302, "VASP_eV": {"Si and I at 400 eV": -1.341, "Si_sv_GW and I_sv_GW at 900 eV": -1.309}}, {"distance_Å": 2.2, "all_electrons_eV": -2.887, "VASP_eV": {"Si and I at 400 eV": -2.914, "Si_sv_GW and I_sv_GW at 900 eV": -2.895}}]}, "run_times": ["a free atom's levels in PySCF, in r²SCAN and then Hartree–Fock, to choose its frozen core, 2 runs (1 atoms): 2 to 10 s each on 16 vCPUs (AMD EPYC).", "all-electron runs of a free atom in PySCF: a search of its configurations in r²SCAN, and then LDA, PBE0, ωB97M-V, Hartree–Fock, MP2 and CCSD(T), 2 runs (1 atoms): 9 to 57 s each on 16 vCPUs (AMD EPYC).", "all-electron runs of the pair at each distance in PySCF: a search of its configurations in r²SCAN, and then LDA, PBE0, ωB97M-V, Hartree–Fock, MP2 and CCSD(T) (2 atoms): 1,666 s on 32 vCPUs (AMD EPYC).", "a search of the pair's configurations, in all-electron Hartree–Fock in PySCF (2 atoms): 504 s on 16 vCPUs (AMD EPYC).", "all-electron r²SCAN single points without spin in PySCF, of the pair and its atoms (2 atoms): 56 s on 16 vCPUs (AMD EPYC)."]}